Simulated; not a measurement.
{"formula": "Fe3CoAs4", "space_group": "Pm", "property": "orbital make-up of the electronic states", "method": {"name": "r²SCAN, with Löwdin's projections of the states", "program": "our DFT code", "known_error": "In our tests on 61 crystals, our DFT code and VASP agreed within 0.05 eV on a centre and 1 point on a share nine times in ten, but another choice of orbitals often changes a share by 10 to 60% of itself, and typically moves a centre by 0.1 eV, or by 0.3 for an early metal's d and 0.7 for a metal's p."}, "notes": ["Our DFT code projects the states on free atoms' orbitals, made orthogonal by Löwdin's method, and our own script averages over energy, so counts and shares are approximate.", "A shell's centre is the mean energy of the middle 80% of its filled states, over all its element's atoms, and its marks are the means around their 10% and 90% points. Its count includes its share of the bonds, so a formally empty shell has one too.", "Energies are from the Fermi level, and states are counted down to −12 eV, or −17 for As 4s and As 4p. A shell may have gaps between its marks, so its centre is a mean and needn't be a level. Weight in a distant band can pull a mark far out, and the centre too.", "Densities of states are of both spins, and are converged to about 5%, except beside narrow peaks and in dips. Those at the Fermi level are averaged over about 0.1 eV, so beside a steep edge they take in its tail.", "The rest of the states lies in shells that aren't named, such as most elements' outer s, or in no orbital, as between the atoms. Most metals' empty p shells aren't projected on, so their neighbours' counts and shares take in part of that weight.", "The remaining notes are on the crystal's structure and ground state.", "r²SCAN puts the magnetic metals Cr, Fe and Co too low in energy beside many of their compounds, so one that has been made can seem unstable, most of all where that element is among its competing phases.", "r²SCAN can give a metal moments that are too large, or that the real one lacks, and can choose the wrong order."], "caution": "The crystal's structure or ground state is in some doubt; see the notes after the results.", "values": {"filled_shells": {"Fe 3d": {"electrons_per_atom": 6.9, "centre_eV": -2.59, "lower_mark_eV": -4.8, "upper_mark_eV": -0.7}, "Co 3d": {"electrons_per_atom": 8.0, "centre_eV": -2.07, "lower_mark_eV": -4.3, "upper_mark_eV": -0.7}, "As 4s": {"electrons_per_atom": 1.7, "centre_eV": -12.02, "lower_mark_eV": -13.8, "upper_mark_eV": -7.6}, "As 4p": {"electrons_per_atom": 3.6, "centre_eV": -4.52, "lower_mark_eV": -7.4, "upper_mark_eV": -1.8}}, "states_at_the_fermi_level_per_eV_per_atom": 0.34, "mean_states_per_eV_per_atom_in_ranges_from_the_fermi_level": {"−1.5 to 0 eV": 0.83, "−0.3 to 0 eV": 0.41, "0 to 0.3 eV": 0.38, "0 to 1.5 eV": 0.65}, "shares_at_the_fermi_level_percent": {"Fe 3d": 57, "As 4p": 19, "Co 3d": 17, "As 4s": 4, "the rest": 4}, "states_at_the_fermi_level_per_eV_per_atom_of_its_element": {"Fe 3d": 0.52, "Co 3d": 0.46, "As 4s": 0.026, "As 4p": 0.13}}, "structure": {"cell": {"a": 5.445, "b": 3.389, "c": 6.018, "beta": 90.31}, "sites": [["Fe", "1a", 0, 0, 0], ["Fe", "1a", 0.4984, 0, 0.9036], ["Fe", "1b", 0.0077, 0.5, 0.4068], ["Co", "1b", 0.5054, 0.5, 0.4897], ["As", "1a", 0.3012, 0, 0.2844], ["As", "1a", 0.7902, 0, 0.6192], ["As", "1b", 0.2103, 0.5, 0.773], ["As", "1b", 0.7071, 0.5, 0.1267]], "relaxed_in": "r²SCAN", "starting_structure": "a guess, made by putting other elements into another crystal's structure, and relaxing or resizing it with learned potentials"}, "ground_state": {"method": "r²SCAN", "program": "our DFT code", "energy_above_hull_meV_per_atom": 61, "magnetic_order": "antiferromagnetic", "kind_of_order_is_decided_in_this_method": false}, "notes_on_the_results": {"notes": ["Within 1.5 eV of the Fermi level the density of states, per eV and atom and averaged over about 0.1 eV, is highest (1.38) at the lower end of that range. Within 1.5 eV of the Fermi level it is lowest (0.34) at +0.05 eV.", "The remaining notes are on the crystal's structure and ground state.", "The magnetic order is undecided, since the lowest states are too close to rank with confidence."]}, "run_times": {"this_property": ["Our DFT code, r²SCAN single point with density of states (16 atoms, 231 k-points, 1,368-point k-mesh for the density of states, spin-polarised): 3.0 min on 16 vCPUs (AMD EPYC)."]}}